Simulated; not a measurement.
{"formula": "Sr3ZrTi2O9", "space_group": "P-3m1", "property": "elastic stiffness", "method": {"name": "r²SCAN, from the stresses under strains of about 1% with the atoms relaxed, at 0 K", "program": "dft", "known_error": "In our tests of r²SCAN on semiconductors and insulators without moments, the bulk modulus was typically 6% from the measured one (167 crystals), and the shear modulus 4%, mostly too high (57)."}, "notes": ["The constants are the independent ones, in Voigt's notation, with x along a and y in the plane of a and b.", "The first three moduli are a polycrystal's, as Hill's means of Reuss's and Voigt's bounds, and they give the sound speeds and the Debye temperature. The hydrostatic bulk modulus is a single crystal's, in the limit of zero pressure. The minimum conductivity is Cahill's estimate of what vibrations alone would carry in the same solid fully disordered, at high temperature, and isn't the crystal's.", "An elastically stable crystal can still have unstable vibrations.", "The remaining notes are on the crystal's structure and ground state.", "The gap in r²SCAN is typically 20 to 30% too narrow, by our tests."], "structure": {"cell": {"a": 5.631, "c": 6.918}, "sites": [["Sr", "1a", 0, 0, 0], ["Sr", "2d", "1/3", "2/3", 0.3235], ["Zr", "1b", 0, 0, 0.5], ["Ti", "2d", "1/3", "2/3", 0.8383], ["O", "3e", 0.5, 0, 0], ["O", "6i", 0.1715, 0.8285, 0.6751]], "relaxed_in": "r²SCAN", "starting_structure": "a calculated one from the Alexandria database"}, "values": {"bulk_modulus_GPa": 179, "shear_modulus_GPa": 110, "young_modulus_GPa": 273, "poisson_ratio": 0.25, "elastically_stable": true, "elastic_constants_GPa": {"C11": 323, "C12": 106, "C13": 112, "C33": 305, "C44": 118, "C14": -9.4}, "density_g_per_cm3": 5.19, "hydrostatic_bulk_modulus_GPa": 179, "bulk_modulus_bounds_GPa": [179, 179], "shear_modulus_bounds_GPa": [109, 110], "universal_anisotropy_index": 0.05, "bulk_over_shear_modulus": 1.63, "young_moduli_along_x_y_z_GPa": [266, 266, 247], "linear_compressibilities_along_x_y_z_per_TPa": [1.82, 1.82, 1.95], "longitudinal_sound_speed_km_per_s": 7.91, "transverse_sound_speed_km_per_s": 4.6, "mean_sound_speed_km_per_s": 5.1, "debye_temperature_K": 651, "minimum_lattice_thermal_conductivity_W_per_m_K": 1.8}, "ground_state": {"method": "r²SCAN", "program": "dft", "energy_above_hull_meV_per_atom": 21, "magnetic_order": "none"}, "run_times": {"this_property": ["r²SCAN relaxation in a fixed cell for the elastic constants, 5 runs (15 atoms, 5×5×5 k-mesh): from 8 s (2 steps) to 16 s (5 steps) on 16 vCPUs (AMD EPYC), summing to 62 s."]}}